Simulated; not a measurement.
{"subject": "A step of wet etching: the Ge–Si bond of GeH₂F–SiH₃, attacked in water by F⁻, with 3 further water molecules", "context": "The cluster is a free molecule that stands for one site of SiGe, with no lattice to hold it. The etchant is met in ammonium fluoride and buffered HF. Clusters and etchants are crossed systematically, so this needn't be a workable etch, and one step's rate isn't a film's etch rate.", "cluster_smiles": "[F][GeH2:1][SiH3:2]", "etchant_smiles": "[F-:3]", "numbered_atoms": "1 is the centre, 2 leaves it, and 3 or an atom like it attacks. Protons on N, O, S and halogens are free to move, so the names are of the starting forms.", "total_charge": -1, "method": {"search": "A learned potential (OrbMol-v2), with a correction for the solvent that we fitted to DFT, searched at random for the complexes, intermediates and saddles, with protons passing directly or by way of the other molecules. It kept only paths on which the named etchant breaks the named bond, though a water may bind the centre too, and which leave the cluster's other bonds whole. So an attack by another of the molecules, on another bond or on a capping group may be faster. Most of that search ran on a quicker network that we taught to copy the potential, which then refined the lowest. All structures are closed shells, so no path by way of radicals, or of the solid's own electrons and holes, was searched.", "structures_and_vibrations": "B3LYP-D4 in PySCF, in a C-PCM continuum of water with SMD's radii (but at least 2 Å for metals), then converged the lowest candidates, followed each saddle downhill to both its ends by relaxations in short steps, and gave the vibrations, by differences of its forces. Its basis is def2-SVP on H to F, and def2-TZVP on heavier atoms without the main groups' f functions, with diffuse functions on N, chalcogens and halogens. Every structure, vibration and energy here is from DFT or beyond. ", "energies": "Final energies are single points by PySCF, in the def2-TZVPD basis with density fitting, in SMD's continuum of water at 25 °C, with SMD18's radii for Br and I and at least 2 Å for each metal. Elements past Kr have def2's scalar-relativistic core potentials, and there is no other relativity, no spin–orbit coupling and no counterpoise correction. The second continuum is C-PCM, with 1.2 times the van der Waals radii (1.32 Å for H, and at least 2.4 Å for metals) and no surface tensions. The values in a vacuum are on the same structures. There most ions with two or more negative charges don't bind their last electrons, which only the basis holds in. CCSD(T) is a composite estimate of its basis limit in a vacuum, with ωB97M-V's solvation energy added: Hartree–Fock in quadruple zeta, MP2's correlation extrapolated from triple and quadruple zeta (both by PySCF), and Psi4's DLPNO-CCSD(T) less its local MP2 in triple zeta, with its normal cut-offs, but for a tight one on pairs and looser ones on triples. The bases are jun-cc-pV(n+d)Z for H, B to F and Al to Cl, cc-pwCVnZ for the d block, and aug-cc-pwCVnZ less its highest diffuse shell for the heavier p block, with core potentials from Cu on. The d block's outer cores and the heavier p block's d shells are correlated, and other cores are frozen. On 14 small reactions of ours, the local approximation was 0.014 eV (0.6% of their mean size) from canonical CCSD(T) on average, and at most 0.04 eV (3%), and bound every complex a little too weakly.", "charges_and_bond_orders": "Charges, Wiberg's bond orders (both in intrinsic atomic orbitals) and frontier levels are ωB97M-V's in SMD. Atoms are numbered by their lines in that point's own structure, and angles are in degrees.", "free_energies": "A free energy adds to each method's energy the zero-point and thermal terms of a rigid rotor and harmonic oscillator, with Grimme's free-rotor entropy for soft modes, at 1 mol/L. Each state is the lowest arrangement that was found for it, with no symmetry number or entropy of conformers, so values are for one bond. Changes of conformer and of hydrogen bonds, the moves of protons away from an intermediate's centre or within the reactants' and products' complexes, and a metal's uptake of water are all taken to be fast.", "barriers_and_rates": "The barrier is the largest rise in free energy along the path, from the separate reactants, their complex, or any intermediate that is reached before that rise's top. B3LYP-D4, with estimated thermal terms, judges which minima off the path are so reached. But where such a minimum seemed deep enough to raise the barrier, and its way in lay within about 30 kJ/mol of that top, ωB97M-V at 25 °C settles it for all methods. Every method's barrier is along the path that is lowest by ωB97M-V, which needn't be its own lowest. Rates are Eyring's, with no tunnelling or recrossing. The continuum is that of pure water at 25 °C at every temperature, which is a rough stand-in for a hot or concentrated bath, and its own entropy is counted in the energy. Bringing molecules together costs a gas's entropy here, so a barrier from the separate reactants probably grows too fast with temperature, by roughly 15 kJ/mol in 100 K, and these rates give no reliable activation energy."}, "known_errors": "These calculations missed their check against measurements, in every method. On 31 measured rates of molecules in water, ωB97M-V's barriers are 13 kJ/mol (17%) off on average, which is over a hundredfold in rate. It orders 49 of 53 clearly different pairs of molecules' rates rightly, but its differences are about as far off as the measured ones are large. Against 19 etch rates of Si, Ge and their compounds, each taken as one site's barrier, it's 27 kJ/mol (30%) off, and orders only 16 of 21 clear pairs rightly, so it doesn't predict selectivities. Its 22 activation energies are 30 kJ/mol (51%) too low on average. No molecule tested an oxidation, fluoride's attack on Si, or any bond of Si or Ge but Si–O, and nothing tested HfO₂, ZrO₂, a low-k film or any III–V compound but AlN. For bonds of Ge, ωB97M-V rightly makes SiGe slower than Si in TMAH, but with a barrier 40 kJ/mol (46%) too high. That of Ge in H₂O₂ is 57 (83%) too high, which wrongly makes it slower than Si there, though it really etches far faster. In our own tests, three new searches in place of the one, with an earlier and less thorough way of following them up, moved 102 barriers by 4 kJ/mol (6%) on average, 13 of them by over 10, and by at most 26. Converging and vibrating the structures again in a triple-zeta basis on every atom moved 21 smaller cases' barriers by 1.2 kJ/mol (1.4%) on average, and by at most 4. The forces leave out the grid's response. Adding it, on a finer grid, moved 34 structures' free energies by 0.3 kJ/mol on average (0.4% of a typical barrier), and by at most 3.", "separate_reactants": {"about": "The zero of every level is the cluster alone at 1 mol/L, and the etchant together with its waters at 1 mol/L, each in the continuum.", "cluster": {"centre": "Ge2", "centre's_charge": 0.73, "centre's_neighbours": [{"atoms": "Ge2–Si3", "group": "SiH₃, which leaves", "length_ang": 2.395, "bond_order": 0.97, "charge": 0.43}, {"atoms": "Ge2–F1", "group": "F", "length_ang": 1.818, "bond_order": 0.58, "charge": -0.61, "hydrogen_bonds_accepted": 0, "angle_from_the_leaving_atom": 105}, {"atoms": "Ge2–H4", "group": "H", "length_ang": 1.538, "bond_order": 0.94, "charge": -0.09, "angle_from_the_leaving_atom": 116}, {"atoms": "Ge2–H5", "group": "H", "length_ang": 1.538, "bond_order": 0.94, "charge": -0.09, "angle_from_the_leaving_atom": 116}], "highest_filled_eV": -10.237, "lowest_empty_eV": 0.957}, "etchant_with_its_waters": {"molecules": "F⁻ + 3 H₂O", "highest_filled_eV": -11.043, "imaginary_modes_counted_as_real_per_cm": ["44i"]}}, "mechanism": "direct: no adduct of the new group was found to lie on the path", "lowest_path_found": [{"point": "the reactants' complex", "molecules": "GeSiH₅F + F⁻ + 3 H₂O", "free_energy_at_25_C_kJ_per_mol": {"ωB97M-V": 37.2, "PBE0-D3(BJ)": 38.0, "r²SCAN-D4": 34.4, "LC-ωPBE-D3(BJ)": 40.9, "CCSD(T)": 39.4, "ωB97M-V in C-PCM": 46.4}, "energy_without_thermal_terms_by_ωB97M-V_kJ_per_mol": -26.1, "centre": "Ge2", "centre's_charge": 0.71, "centre's_neighbours": [{"atoms": "Ge2–Si3", "group": "SiH₃, which leaves", "length_ang": 2.396, "bond_order": 0.97, "charge": 0.43}, {"atoms": "Ge2–F1", "group": "F", "length_ang": 1.835, "bond_order": 0.56, "charge": -0.58, "hydrogen_bonds_accepted": 2, "angle_from_the_leaving_atom": 105}, {"atoms": "Ge2–H8", "group": "H", "length_ang": 1.537, "bond_order": 0.95, "charge": -0.08, "angle_from_the_leaving_atom": 116}, {"atoms": "Ge2–H9", "group": "H", "length_ang": 1.537, "bond_order": 0.94, "charge": -0.08, "angle_from_the_leaving_atom": 117}]}, {"point": "saddle 1", "what": "Between the two ends of its descents, Ge2–F4 forms, Ge2–O6 forms and Ge2–Si3 breaks.", "unstable_mode_per_cm": "90i", "that_mode_mostly_changes": ["Ge2–Si3", "Ge2–O6"], "free_energy_at_25_C_kJ_per_mol": {"ωB97M-V": 144.5, "PBE0-D3(BJ)": 148.7, "r²SCAN-D4": 143.6, "LC-ωPBE-D3(BJ)": 164.5, "CCSD(T)": 159.5, "ωB97M-V in C-PCM": 134.1}, "energy_without_thermal_terms_by_ωB97M-V_kJ_per_mol": 92.8, "centre": "Ge2", "centre's_charge": 1.19, "centre's_neighbours": [{"atoms": "Ge2–Si3", "group": "SiH₃, which leaves", "length_ang": 3.283, "bond_order": 0.22, "charge": -0.25}, {"atoms": "Ge2–F1", "group": "F", "length_ang": 1.814, "bond_order": 0.56, "charge": -0.61, "hydrogen_bonds_accepted": 0, "angle_from_the_leaving_atom": 76}, {"atoms": "Ge2–F4", "group": "F", "length_ang": 1.824, "bond_order": 0.54, "charge": -0.62, "hydrogen_bonds_accepted": 0, "angle_from_the_leaving_atom": 170}, {"atoms": "Ge2–O6", "group": "OH₂", "length_ang": 2.639, "bond_order": 0.13, "charge": -0.8, "hydrogen_bonds_accepted": 0, "angle_from_the_leaving_atom": 107}, {"atoms": "Ge2–H8", "group": "H", "length_ang": 1.513, "bond_order": 0.91, "charge": -0.09, "angle_from_the_leaving_atom": 80}, {"atoms": "Ge2–H9", "group": "H", "length_ang": 1.513, "bond_order": 0.91, "charge": -0.09, "angle_from_the_leaving_atom": 80}]}, {"point": "intermediate 1", "what": "an intermediate with the bond broken and a new group on the centre", "molecules": "GeH₄OF₂ + SiH₃⁻ + 2 H₂O", "free_energy_at_25_C_kJ_per_mol": {"ωB97M-V": 133.8, "PBE0-D3(BJ)": 137.8, "r²SCAN-D4": 129.5, "LC-ωPBE-D3(BJ)": 155.7, "CCSD(T)": 152.5, "ωB97M-V in C-PCM": 125.3}, "energy_without_thermal_terms_by_ωB97M-V_kJ_per_mol": 69.8, "centre": "Ge2", "centre's_charge": 1.26, "centre's_neighbours": [{"atoms": "Ge2–Si3", "group": "SiH₃, which leaves", "length_ang": 4.594, "bond_order": 0, "charge": -0.27}, {"atoms": "Ge2–F1", "group": "F", "length_ang": 1.866, "bond_order": 0.49, "charge": -0.66, "hydrogen_bonds_accepted": 0, "angle_from_the_leaving_atom": 137}, {"atoms": "Ge2–F4", "group": "F", "length_ang": 1.809, "bond_order": 0.56, "charge": -0.58, "hydrogen_bonds_accepted": 1, "angle_from_the_leaving_atom": 65}, {"atoms": "Ge2–O6", "group": "OH₂", "length_ang": 2.119, "bond_order": 0.36, "charge": -0.72, "hydrogen_bonds_accepted": 0, "angle_from_the_leaving_atom": 40}, {"atoms": "Ge2–H8", "group": "H", "length_ang": 1.521, "bond_order": 0.91, "charge": -0.11, "angle_from_the_leaving_atom": 68}, {"atoms": "Ge2–H9", "group": "H", "length_ang": 1.522, "bond_order": 0.91, "charge": -0.11, "angle_from_the_leaving_atom": 126}], "imaginary_modes_counted_as_real_per_cm": ["38i"]}, {"point": "saddle 2", "what": "Between the two ends of its descents, H16 moves from O6 to Si3.", "unstable_mode_per_cm": "1007i", "that_mode_mostly_changes": ["O6–H16", "Si3–H16"], "free_energy_at_25_C_kJ_per_mol": {"ωB97M-V": 135.4, "PBE0-D3(BJ)": 135.8, "r²SCAN-D4": 122.1, "LC-ωPBE-D3(BJ)": 151.9, "CCSD(T)": 156.3, "ωB97M-V in C-PCM": 125.3}, "energy_without_thermal_terms_by_ωB97M-V_kJ_per_mol": 81.2, "centre": "Ge2", "centre's_charge": 1.25, "centre's_neighbours": [{"atoms": "Ge2–Si3", "group": "SiH₃, which leaves", "length_ang": 4.386, "bond_order": 0, "charge": -0.06}, {"atoms": "Ge2–F1", "group": "F", "length_ang": 1.898, "bond_order": 0.45, "charge": -0.69, "hydrogen_bonds_accepted": 0, "angle_from_the_leaving_atom": 138}, {"atoms": "Ge2–F4", "group": "F", "length_ang": 1.821, "bond_order": 0.55, "charge": -0.58, "hydrogen_bonds_accepted": 1, "angle_from_the_leaving_atom": 70}, {"atoms": "Ge2–O6", "group": "OH₂", "length_ang": 2.014, "bond_order": 0.45, "charge": -0.77, "hydrogen_bonds_accepted": 0, "angle_from_the_leaving_atom": 39}, {"atoms": "Ge2–H8", "group": "H", "length_ang": 1.526, "bond_order": 0.9, "charge": -0.12, "angle_from_the_leaving_atom": 68}, {"atoms": "Ge2–H9", "group": "H", "length_ang": 1.527, "bond_order": 0.9, "charge": -0.12, "angle_from_the_leaving_atom": 129}], "other_changing_bonds": [{"atoms": "Si3–H16", "length_ang": 1.904, "bond_order": 0.48}, {"atoms": "O6–H16", "length_ang": 1.185, "bond_order": 0.45}]}, {"point": "the products' complex", "molecules": "GeH₃OF₂⁻ + SiH₄ + 2 H₂O", "free_energy_at_25_C_kJ_per_mol": {"ωB97M-V": -11.4, "PBE0-D3(BJ)": 7.9, "r²SCAN-D4": -8.7, "LC-ωPBE-D3(BJ)": 1.3, "CCSD(T)": 3.9, "ωB97M-V in C-PCM": -18.2}, "energy_without_thermal_terms_by_ωB97M-V_kJ_per_mol": -69.7, "centre": "Ge2", "centre's_charge": 1.24, "centre's_neighbours": [{"atoms": "Ge2–Si3", "group": "SiH₄, which leaves", "length_ang": 4.182, "bond_order": 0, "charge": 0.57}, {"atoms": "Ge2–F1", "group": "F", "length_ang": 1.955, "bond_order": 0.39, "charge": -0.66, "hydrogen_bonds_accepted": 1}, {"atoms": "Ge2–F4", "group": "F", "length_ang": 1.92, "bond_order": 0.43, "charge": -0.7, "hydrogen_bonds_accepted": 0}, {"atoms": "Ge2–O7", "group": "OH", "length_ang": 1.829, "bond_order": 0.7, "charge": -0.86, "hydrogen_bonds_accepted": 1}, {"atoms": "Ge2–H8", "group": "H", "length_ang": 1.532, "bond_order": 0.88, "charge": -0.15}, {"atoms": "Ge2–H9", "group": "H", "length_ang": 1.531, "bond_order": 0.89, "charge": -0.13}]}], "barrier": {"at_25_C_kJ_per_mol": {"ωB97M-V": 144.5, "PBE0-D3(BJ)": 148.7, "r²SCAN-D4": 143.6, "LC-ωPBE-D3(BJ)": 164.5, "CCSD(T)": 159.5, "ωB97M-V in C-PCM": 134.1}, "range_over_the_methods_kJ_per_mol": 30.4, "that_range_as_percent_of_ωB97M-V's_barrier": 21, "by_ωB97M-V_it_runs": "from the separate reactants to saddle 1", "its_parts_by_ωB97M-V_kJ_per_mol": {"energy_in_a_vacuum": 55.8, "the_continuum": 37.0, "zero_point_energy": 2.8, "thermal_enthalpy": 1.9, "minus_T_times_entropy": 46.9}, "the_same_rise_by_the_structures'_B3LYP-D4_kJ_per_mol": 167.6}, "rates": [{"celsius": 25, "barrier_by_ωB97M-V_kJ_per_mol": 144.5, "log10_of_the_rate_per_second_with_1_mol_per_L_of_etchant": {"ωB97M-V": -12.5, "PBE0-D3(BJ)": -13.3, "r²SCAN-D4": -12.4, "LC-ωPBE-D3(BJ)": -16.0, "CCSD(T)": -15.1, "ωB97M-V in C-PCM": -10.7}, "log10_of_the_dilute_rate_constant_from_the_separate_reactants_by_ωB97M-V_L_per_mol_s": -12.5}, {"celsius": 80, "barrier_by_ωB97M-V_kJ_per_mol": 153.2, "log10_of_the_rate_per_second_with_1_mol_per_L_of_etchant": {"ωB97M-V": -9.8, "PBE0-D3(BJ)": -10.4, "r²SCAN-D4": -9.7, "LC-ωPBE-D3(BJ)": -12.8, "CCSD(T)": -12.0, "ωB97M-V in C-PCM": -8.3}}], "another_path": {"mechanism": "associative: the centre takes a new group, and the bond breaks afterwards", "points": ["the reactants' complex", {"point": "held point 1", "what": "No lower saddle was found for this part, in which Ge2–F4 forms. In its place this is the structure relaxed with Ge2–F4 held apart, from which DFT falls to the bonded side when it's let go.", "force_left_on_that_bond_eV_per_ang": 0.1, "free_energy_at_25_C_kJ_per_mol": {"ωB97M-V": 33.3, "PBE0-D3(BJ)": 34.9, "r²SCAN-D4": 32.1, "LC-ωPBE-D3(BJ)": 34.2, "CCSD(T)": 36.7, "ωB97M-V in C-PCM": 40.6}, "energy_without_thermal_terms_by_ωB97M-V_kJ_per_mol": -25.7, "note": "By ωB97M-V, with the thermal terms, it lies under a neighbouring minimum, and so is no barrier from that side.", "centre": "Ge2", "centre's_charge": 0.71, "centre's_neighbours": [{"atoms": "Ge2–Si3", "group": "SiH₃, which leaves", "length_ang": 2.394, "bond_order": 0.97, "charge": 0.43}, {"atoms": "Ge2–F1", "group": "F", "length_ang": 1.824, "bond_order": 0.57, "charge": -0.62, "hydrogen_bonds_accepted": 0, "angle_from_the_leaving_atom": 103}, {"atoms": "Ge2–F4", "group": "F", "length_ang": 3.367, "bond_order": 0, "charge": -0.7, "hydrogen_bonds_accepted": 3, "angle_from_the_leaving_atom": 84}, {"atoms": "Ge2–H8", "group": "H", "length_ang": 1.537, "bond_order": 0.94, "charge": -0.09, "angle_from_the_leaving_atom": 117}, {"atoms": "Ge2–H9", "group": "H", "length_ang": 1.537, "bond_order": 0.94, "charge": -0.09, "angle_from_the_leaving_atom": 117}]}, {"point": "intermediate 2", "what": "an adduct", "molecules": "GeSiH₅F₂⁻ + 3 H₂O", "free_energy_at_25_C_kJ_per_mol": {"ωB97M-V": 14.5, "PBE0-D3(BJ)": 20.3, "r²SCAN-D4": 12.4, "LC-ωPBE-D3(BJ)": 21.1, "CCSD(T)": 25.8, "ωB97M-V in C-PCM": 6.8}, "energy_without_thermal_terms_by_ωB97M-V_kJ_per_mol": -53.5, "centre": "Ge2", "centre's_charge": 0.71, "centre's_neighbours": [{"atoms": "Ge2–Si3", "group": "SiH₃, which leaves", "length_ang": 2.387, "bond_order": 0.97, "charge": 0.41}, {"atoms": "Ge2–F1", "group": "F", "length_ang": 2.026, "bond_order": 0.34, "charge": -0.68, "hydrogen_bonds_accepted": 1, "angle_from_the_leaving_atom": 87}, {"atoms": "Ge2–F4", "group": "F", "length_ang": 2.003, "bond_order": 0.36, "charge": -0.67, "hydrogen_bonds_accepted": 1, "angle_from_the_leaving_atom": 93}, {"atoms": "Ge2–H8", "group": "H", "length_ang": 1.537, "bond_order": 0.94, "charge": -0.1, "angle_from_the_leaving_atom": 120}, {"atoms": "Ge2–H9", "group": "H", "length_ang": 1.535, "bond_order": 0.93, "charge": -0.11, "angle_from_the_leaving_atom": 123}]}, {"point": "saddle 3", "what": "Between the two ends of its descents, Ge2–O6 forms and Ge2–Si3 breaks.", "unstable_mode_per_cm": "73i", "that_mode_mostly_changes": ["Ge2–Si3", "Ge2–O6"], "free_energy_at_25_C_kJ_per_mol": {"ωB97M-V": 145.0, "PBE0-D3(BJ)": 149.4, "r²SCAN-D4": 144.7, "LC-ωPBE-D3(BJ)": 164.4, "CCSD(T)": 159.1, "ωB97M-V in C-PCM": 137.8}, "energy_without_thermal_terms_by_ωB97M-V_kJ_per_mol": 90.1, "centre": "Ge2", "centre's_charge": 1.21, "centre's_neighbours": [{"atoms": "Ge2–Si3", "group": "SiH₃, which leaves", "length_ang": 3.361, "bond_order": 0.18, "charge": -0.26}, {"atoms": "Ge2–F1", "group": "F", "length_ang": 1.805, "bond_order": 0.57, "charge": -0.61, "hydrogen_bonds_accepted": 0, "angle_from_the_leaving_atom": 76}, {"atoms": "Ge2–F4", "group": "F", "length_ang": 1.815, "bond_order": 0.56, "charge": -0.62, "hydrogen_bonds_accepted": 0, "angle_from_the_leaving_atom": 171}, {"atoms": "Ge2–O6", "group": "OH₂", "length_ang": 2.728, "bond_order": 0.11, "charge": -0.79, "hydrogen_bonds_accepted": 0, "angle_from_the_leaving_atom": 105}, {"atoms": "Ge2–H8", "group": "H", "length_ang": 1.513, "bond_order": 0.91, "charge": -0.09, "angle_from_the_leaving_atom": 81}, {"atoms": "Ge2–H9", "group": "H", "length_ang": 1.514, "bond_order": 0.91, "charge": -0.08, "angle_from_the_leaving_atom": 76}], "other_imaginary_modes_counted_as_real_per_cm": ["31i"]}, "intermediate 1", "saddle 2", "the products' complex"], "barrier_at_25_C_kJ_per_mol": {"ωB97M-V": 145.0, "PBE0-D3(BJ)": 149.4, "r²SCAN-D4": 144.7, "LC-ωPBE-D3(BJ)": 164.4, "CCSD(T)": 159.1, "ωB97M-V in C-PCM": 137.8}}, "other_minima": [{"point": "intermediate 3", "what": "an adduct", "molecules": "GeSiH₇OF + F⁻ + 2 H₂O", "free_energy_at_25_C_kJ_per_mol": {"ωB97M-V": 23.2, "PBE0-D3(BJ)": 24.0, "r²SCAN-D4": 21.1, "LC-ωPBE-D3(BJ)": 25.4, "CCSD(T)": 30.6, "ωB97M-V in C-PCM": 21.1}, "energy_without_thermal_terms_by_ωB97M-V_kJ_per_mol": -34.5, "centre": "Ge2", "centre's_charge": 0.69, "centre's_neighbours": [{"atoms": "Ge2–Si3", "group": "SiH₃, which leaves", "length_ang": 2.39, "bond_order": 0.98, "charge": 0.42}, {"atoms": "Ge2–F1", "group": "F", "length_ang": 1.88, "bond_order": 0.48, "charge": -0.67, "hydrogen_bonds_accepted": 0, "angle_from_the_leaving_atom": 97}, {"atoms": "Ge2–O6", "group": "OH₂", "length_ang": 2.429, "bond_order": 0.2, "charge": -0.78, "hydrogen_bonds_accepted": 0, "angle_from_the_leaving_atom": 87}, {"atoms": "Ge2–H8", "group": "H", "length_ang": 1.535, "bond_order": 0.94, "charge": -0.1, "angle_from_the_leaving_atom": 119}, {"atoms": "Ge2–H9", "group": "H", "length_ang": 1.533, "bond_order": 0.94, "charge": -0.1, "angle_from_the_leaving_atom": 121}], "imaginary_modes_counted_as_real_per_cm": ["4i"]}], "net_reaction": {"about": "That bond's reaction with the neutral reagent, between separate molecules in the continuum with no explicit water, each at 1 mol/L but for water, which is pure. Against eight measured equilibria, ωB97M-V's net reactions are 28 kJ/mol (109%) too favourable for the four in which HF replaces a borate's OH, and 6 (47%) off on average for the rest. Against the NBS tables (Wagman et al., J. Phys. Chem. Ref. Data 11, Suppl. 2, 1982), ωB97M-V in SMD hydrates a lone HF 14 kJ/mol (43%) too weakly, and a water 4 kJ/mol (16%) too strongly, which by itself makes the side with HF too high.", "smiles": "F + [F][GeH2][SiH3] >> [F][GeH2][F] + [SiH4]", "free_energy_at_25_C_kJ_per_mol": {"ωB97M-V": -60.2, "PBE0-D3(BJ)": -44.1, "r²SCAN-D4": -58.2, "LC-ωPBE-D3(BJ)": -52.1, "CCSD(T)": -51.7, "ωB97M-V in C-PCM": -54.0}, "energy_without_thermal_terms_by_ωB97M-V_kJ_per_mol": -52.4}, "other_saddles_or_held_points": {"about": "These are the structures' own B3LYP-D4 energies, with no thermal terms, above the reactants' complex. None is on the paths above.", "list": [{"between": ["the reactants' complex", "intermediate 3"], "is_a_saddle": false, "energy_kJ_per_mol": 7.9, "changing_bonds_ang": ["Ge–O 3.46"]}, {"between": ["intermediate 3", "intermediate 1"], "is_a_saddle": true, "energy_kJ_per_mol": 137.4, "changing_bonds_ang": ["Ge–Si 3.41", "Ge–F 1.83", "Ge–O 2.50"]}]}, "starts_in_the_search": 8031, "series": ["Ge–SiH₃, with H or F on the centre, in which what changes is the number of F groups on the centre", "GeH₂F–SiH₃ with each etchant"], "structures_ang": {"the separate cluster": ["F 1.905 1.291 0.300", "Ge 0.145 0.964 0.619", "Si -0.327 -1.035 -0.613", "H 0.090 0.849 2.152", "H -0.542 2.247 0.121", "H -0.121 -0.777 -2.059", "H 0.587 -2.111 -0.156", "H -1.736 -1.428 -0.363"], "the reactants' complex": ["F -1.365 0.936 0.964", "Ge 0.309 1.686 1.001", "Si 1.757 -0.031 1.834", "F -0.844 -1.671 -1.903", "O -2.300 0.504 -1.747", "O -1.229 -1.940 0.669", "O 1.407 -0.449 -2.288", "H 0.091 2.890 1.932", "H 0.501 2.120 -0.461", "H 3.043 0.616 2.198", "H 1.135 -0.630 3.040", "H 1.984 -1.063 0.798", "H -2.106 0.782 -0.836", "H -1.766 -0.329 -1.852", "H -1.398 -1.019 0.927", "H -1.065 -1.880 -0.311", "H 1.307 0.401 -1.835", "H 0.540 -0.921 -2.131"], "saddle 1": ["F -2.987 -0.266 0.519", "Ge -1.200 -0.335 0.827", "Si -1.528 2.120 -1.328", "F -1.335 -1.731 1.993", "O 1.707 1.569 -0.411", "O 1.373 -0.520 1.384", "O 1.907 -2.990 0.196", "H -0.931 0.849 1.730", "H -0.630 -0.988 -0.413", "H -2.619 2.913 -0.620", "H -2.410 1.395 -2.337", "H -1.040 3.233 -2.252", "H 0.739 1.650 -0.630", "H 2.124 1.325 -1.252", "H 1.622 -1.372 0.963", "H 1.636 0.180 0.743", "H 1.067 -3.476 0.176", "H 2.502 -3.558 0.710"], "intermediate 1": ["F 1.582 -2.100 -3.182", "Ge 1.407 -1.510 -1.420", "Si 0.547 2.450 0.744", "F -0.164 -0.729 -1.862", "O -1.331 -1.593 1.505", "O 1.070 -0.780 0.541", "O -2.227 0.282 -0.307", "H 2.593 -0.558 -1.474", "H 1.245 -2.901 -0.824", "H -0.955 2.681 0.521", "H 1.024 3.483 -0.273", "H 0.665 3.333 1.983", "H -1.795 -0.916 0.955", "H -1.493 -1.330 2.424", "H 0.235 -1.128 0.960", "H 0.995 0.241 0.612", "H -1.850 1.119 0.024", "H -1.546 -0.045 -0.929"], "saddle 2": ["F 1.626 -2.090 -3.092", "Ge 1.415 -1.456 -1.316", "Si 0.551 2.349 0.688", "F -0.215 -0.833 -1.840", "O -1.387 -1.547 1.569", "O 1.041 -0.695 0.510", "O -2.285 0.221 -0.367", "H 2.559 -0.458 -1.471", "H 1.386 -2.873 -0.747", "H -0.914 2.702 0.475", "H 1.183 3.285 -0.321", "H 0.811 3.117 1.968", "H -1.532 -1.211 2.467", "H -1.841 -0.901 0.976", "H 0.232 -1.068 0.944", "H 0.899 0.480 0.580", "H -1.961 1.090 -0.074", "H -1.570 -0.111 -0.950"], "the products' complex": ["F -0.567 0.052 2.338", "Ge 0.721 -1.186 1.543", "Si 1.308 0.822 -2.079", "F 1.889 -2.449 0.691", "O -2.368 -0.112 -0.800", "O -1.620 2.026 0.916", "O -0.675 -1.851 0.566", "H 1.488 0.000 0.949", "H 0.960 -1.810 2.921", "H 0.541 1.732 -1.197", "H 0.804 -0.563 -1.937", "H 2.744 0.868 -1.708", "H -2.196 0.715 -0.302", "H -1.774 -0.761 -0.356", "H -1.190 1.330 1.474", "H -0.884 2.482 0.482", "H 1.154 1.261 -3.489", "H -0.337 -2.554 -0.010"], "held point 1": ["F -2.948 -0.759 -1.402", "Ge -1.343 -0.440 -0.596", "Si -1.296 1.946 -0.411", "F 1.723 -0.247 0.782", "O 2.029 0.864 -1.544", "O 0.199 0.319 2.803", "O 1.546 -2.795 0.322", "H -1.468 -1.239 0.712", "H -0.356 -1.094 -1.576", "H -2.547 2.373 0.266", "H -1.255 2.528 -1.776", "H -0.124 2.398 0.370", "H 1.898 0.441 -0.650", "H 1.428 0.381 -2.129", "H 0.774 0.107 2.015", "H -0.655 -0.086 2.592", "H 0.788 -2.887 -0.273", "H 1.607 -1.813 0.495"], "intermediate 2": ["F 0.963 -0.518 -2.291", "Ge 1.170 -1.127 -0.371", "Si 1.474 1.170 0.205", "F 1.284 -1.729 1.536", "O -2.549 0.262 0.318", "O -1.511 0.418 -2.323", "O -0.916 -0.581 2.481", "H 2.382 -1.991 -0.752", "H -0.210 -1.791 -0.472", "H 1.723 1.362 1.658", "H 0.277 1.961 -0.178", "H 2.641 1.706 -0.544", "H -2.087 0.287 -0.548", "H -1.889 -0.031 0.981", "H -0.575 0.097 -2.375", "H -1.464 1.357 -2.554", "H -0.636 0.180 3.010", "H -0.075 -1.031 2.219"], "saddle 3": ["F -3.035 -0.403 0.630", "Ge -1.311 -0.747 1.044", "Si -1.174 0.171 -2.186", "F -1.663 -1.284 2.742", "O 1.764 0.236 -0.546", "O 1.285 -1.229 1.729", "O 1.663 2.494 1.087", "H -0.667 0.611 1.216", "H -0.974 -2.033 0.320", "H -2.174 1.320 -2.211", "H -2.119 -0.943 -2.618", "H -0.538 0.431 -3.549", "H 2.423 0.122 -1.248", "H 0.871 0.170 -0.999", "H 1.618 -0.799 0.907", "H 1.458 -2.174 1.606", "H 0.849 2.341 1.590", "H 1.723 1.716 0.486"], "intermediate 3": ["F -1.164 3.260 1.212", "Ge -0.684 1.998 -0.098", "Si -1.518 0.057 1.019", "F 1.615 -1.205 -0.845", "O 0.294 -3.356 -0.226", "O 0.063 0.512 -1.867", "O 2.621 0.091 1.179", "H -1.488 2.603 -1.257", "H 0.817 2.310 -0.101", "H -1.885 -1.003 0.046", "H -0.494 -0.472 1.953", "H -2.725 0.437 1.799", "H 0.789 -2.522 -0.460", "H -0.632 -3.081 -0.165", "H -0.671 0.032 -2.280", "H 0.677 -0.199 -1.493", "H 2.154 0.940 1.180", "H 2.232 -0.403 0.406"]}, "run_times": ["search by a learned potential (OrbMol-v2) plus a model of solvation, 2 runs (10 to 18 atoms): 170 to 1,163 s each on 16 vCPUs (AMD EPYC, Intel Xeon).", "convergence of saddles, with the descents to their ends, by B3LYP-D4 in C-PCM water, in PySCF, 6 runs (18 atoms): 303 to 1,393 s each on 8 vCPUs (AMD EPYC).", "relaxation of the lowest candidates by B3LYP-D4 in C-PCM water, in PySCF, 5 runs (18 atoms): 187 to 271 s each on 8 vCPUs (AMD EPYC, Intel Xeon).", "vibrations by B3LYP-D4 in C-PCM water, in PySCF, 9 runs (18 atoms): 217 to 337 s each on 16 vCPUs (AMD EPYC, Intel Xeon).", "def2-TZVPD single points in PySCF, in four functionals in SMD water, and in ωB97M-V also in C-PCM and a vacuum, 17 runs (2 to 18 atoms): 11 to 375 s each on 4 vCPUs (AMD EPYC, Intel Xeon).", "search by a learned potential (OrbMol-v2) plus a model of solvation, 4 runs (2 to 8 atoms): 11 to 25 s each on 4 vCPUs (AMD EPYC).", "relaxation of the lowest candidates by B3LYP-D4 in C-PCM water, in PySCF, 5 runs (2 to 10 atoms): 12 to 149 s each on 4 vCPUs (AMD EPYC, Intel Xeon).", "vibrations by B3LYP-D4 in C-PCM water, in PySCF, 5 runs (2 to 10 atoms): 7 to 81 s each on 4 vCPUs (AMD EPYC, Intel Xeon)."]}